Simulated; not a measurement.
{"film": "amorphous In–Ga–Zn oxide (In:Ga:Zn = 10:1:1)", "defect": "one added H", "method": "Plane-wave PAW DFT in VASP 6.6.1, with the potentials In_d, Ga_d_GW, Zn, O and H, at 450 eV, in a periodic amorphous cell of about 72 metal atoms, made self-consistent at the one k-point (¼, ¼, ¼). Each run begins with a rough one in PBEsol, which in a charged cell gives a BRMIX warning, as it starts from neutral atoms. Every run is a single point at a structure that r²SCAN relaxed in our DFT code, in a cell that a learned potential had quenched. A defect's structure is a minimum from a search about one site. It needn't be the lowest there, nor its charge the stable one. The cell has one defect for about 100 O, and a uniform background cancels any charge. Its O are matched to the perfect film's by the least movement, which also names any vacant site, and a distance from the defect is from the nearest of that site and its H. r²SCAN and LAK are meta-GGAs, and HSE06 is a screened hybrid. A shift is a core electron's binding energy, as XPS sees it, less its element's mean in the perfect cell. An initial-state shift has no hole, and is that of the depth of r²SCAN's 1s level, for the metals too. A shift with the hole comes from the cost in total energy of taking an electron from one atom's O 1s, In 3d, Ga 2p or Zn 2p shell and out of the cell, while the valence electrons relax, without spin, and the atoms and the other core electrons are held. That cost less the 1s level's depth is set against its mean over eight O, or two atoms of that metal, drawn at random from the perfect cell, and the difference is added to the initial-state shift. A defect's cell is aligned with the perfect one on the levels of the half of the atoms that lie furthest from the defect. The atoms described are any hydroxyl's O, the nearest metal to any H on metal and, where electrons are trapped, the nearby metal or pair of metals whose spheres gain most s electrons in r²SCAN. Beside an H, those must also match the metals that hold the electrons in our DFT code. If that leaves no O or no metal, the most changed one is added, which is that within 4 Å whose 1s level the defect moves most, up or down. In, Ga and Zn count as bonded to O within 2.65, 2.35 and 2.5 Å, and to H within 2.45, 2.2 and 2.25, and H to O within 1.3.", "film's_making": "The film is modelled by 7 cubic, periodic and stoichiometric cells of 177 atoms, with no surface and no hydrogen of their own. A learned potential cooled each from a melt, at 30 K/ps from 1,900 to 700 K, at no pressure. Most compositions were cooled more slowly, but those like this one then tend to crystallise. 1 more of this film's cells was dropped for beginning to crystallise. r²SCAN relaxed the cells to zero pressure, though a cube keeps a shear stress of about 1 GPa, and aged them: it put a vacancy (neutral, and +2) or a proton at each O, or a hydride beside each metal atom, relaxed, undid that and relaxed again, and kept any form that was over 0.04 eV lower with no O–O or metal–metal bond. A wider search can still find lower ones. A sputtered or ALD film isn't made so, and its structure may differ.", "known_errors": "An initial-state shift can have the wrong sign beside a defect: in our first 450 or so defects, r²SCAN's hole added 0.4 to 1.0 eV at a hydroxyl, and took 0.3 to 1.0 eV from a metal with trapped electrons, 0.2 ± 0.1 from a hydride's metal and 0.1 ± 0.2 from an O beside a vacancy. Beside a charged defect that was alone, with no free carriers, the shifts would be roughly 0.2 eV higher for each positive charge and lower for each negative one, which can be 100% of them, and that isn't added. The few drawn atoms leave the zero of the shifts with a hole unsure by about 0.04 eV, or 8% of a shift of 0.5 eV. In five defects' cells, a cutoff of 600 eV or four k-points moved r²SCAN's shifts by at most 0.01 eV, or 2% of their mean size. Between gases, such shifts were within about 5% of those of PySCF with all electrons, though each metal had only two or three gases. No larger cell was tried, and no second code has repeated a film.", "lab_check": "Against hydroxyls' measured O 1s shifts in eight crystalline hydroxides and oxyhydroxides, r²SCAN's were 14% (0.16 eV) off on average, mostly too small, which passes our bar of 25%. LAK's and HSE06's were 12% off. In amorphous InGaZnO₄, ZnGa₂O₄ and ZnAl₂O₄, seven separations of O 1s from a metal's line, less the same in that metal's own oxide, were 92% (0.23 eV) off in r²SCAN, which misses that bar, though the sources themselves scatter by 0.1 to 0.3 eV. The shifts of metal–metal bonds in GaSe and InSe had the right sign and were 33% too small, but are too few for a test. No shift at a vacancy or a hydride was checked.", "series": "XPS shifts: added H atoms in amorphous In–Ga–Zn oxide (In:Ga:Zn = 10:1:1)", "cell": {"name": "cell 6, site 122", "atoms_with_no_defect": "In60 Ga6 Zn6 O105", "side_Å": 13.31, "film's_density_g/cm³": 6.57}, "charge": "−1", "hydrogen_is": "H on metal", "atoms_within_4_Å_of_the_defect_or_described_below,_by_their_numbers_in_this_cell,_xyz_in_Å": "H 177: 0.00 0.00 0.00; In 57: -1.17 -1.26 0.86; In 38: 1.85 0.91 -0.51; Ga 62: -1.20 0.80 -1.80; O 129: -1.86 -0.88 -1.29; O 152: 0.74 1.86 1.41; O 141: 2.23 -0.75 0.80; Ga 61: -1.06 2.11 1.02; O 148: 0.54 1.55 -2.00; O 78: -2.14 0.67 1.57; In 17: 1.30 0.08 2.53; O 175: -0.15 -2.87 -0.15; O 122: -1.92 2.05 -0.65; O 128: -0.25 -1.38 2.78; In 45: 1.80 -2.74 0.34; In 11: -0.83 -2.62 -2.18; O 84: 1.24 -2.31 -2.61; O 107: 3.32 -0.08 -1.85; O 74: -2.96 -2.23 1.09; O 163: 3.25 2.14 0.39; Zn 69: -3.71 1.41 0.27", "about_this_form": ["This form came from a search for H on metal, which usually isn't the lowest at this charge: in r²SCAN a hydroxyl beside a metal–metal bond is often lower."], "atoms": [{"line": "O 1s of atom 152", "is": "the most changed O within 4 Å", "neighbours_(and_how_many_O_each_metal_has)": "Ga at 1.86 Å (4 O), In at 2.18 Å (5 O), In at 2.41 Å (5 O), In at 2.42 Å (6 O)", "from_the_defect_Å": 2.45, "in_the_perfect_film": "Ga at 1.82 Å (4 O), In at 2.17 Å (5 O), In at 2.25 Å (6 O), In at 2.46 Å (7 O)", "moved_from_there_Å": 0.42, "initial-state_shift_in_r²SCAN_eV": 0.43, "of_which_the_change_from_the_perfect_film_eV": 0.62, "shift_with_the_hole_eV": {"r²SCAN": 0.35, "LAK": 0.36, "HSE06": 0.33}}, {"line": "In 3d of atom 57", "is": "the nearest metal to an H on metal", "neighbours": "O at 2.05, 2.13, 2.15, 2.28 and 2.29 Å; H at 1.92 Å; nearest metal In at 3.19 Å", "from_the_defect_Å": 1.92, "in_the_perfect_film": "O at 2.07, 2.11, 2.14, 2.23, 2.24 and 2.48 Å; nearest metal In at 3.14 Å", "moved_from_there_Å": 0.29, "initial-state_shift_in_r²SCAN_eV": -0.31, "of_which_the_change_from_the_perfect_film_eV": -0.07, "shift_with_the_hole_eV": {"r²SCAN": -0.4, "LAK": -0.44, "HSE06": -0.42}}], "other_atoms_within_4_Å": {"columns": "the atom (and its neighbours), its distance from the defect in Å, its initial-state shift in r²SCAN, and the change in that from the perfect film, in eV", "rows": ["In 38 (5 O and 1 H, was 5 O) 2.12 0.21 0.18", "Ga 62 (4 O) 2.31 -0.07 0.01", "O 129 (In3Ga) 2.42 0.06 -0.32", "O 141 (In3, was In4) 2.48 -0.11 -0.44", "Ga 61 (4 O) 2.57 -0.01 0.28", "O 148 (In2Ga) 2.59 0.34 -0.04", "O 78 (In2GaZn, was In3Ga) 2.74 0.33 0.11", "In 17 (5 O, was 7 O) 2.84 0.38 0.29", "O 175 (In3) 2.88 -0.35 0.05", "O 122 (Ga2Zn) 2.88 -0.02 -0.32", "O 128 (In2Zn2) 3.11 0.13 0.40", "In 45 (4 O) 3.30 0.28 -0.13", "In 11 (6 O) 3.50 -0.29 0.07", "O 84 (In3) 3.70 -0.01 -0.03", "O 107 (In3Ga) 3.81 0.55 -0.11", "O 74 (In3) 3.86 -0.35 -0.07", "O 163 (In3Zn) 3.91 -0.25 0.04", "Zn 69 (5 O, was 4 O) 3.98 0.00 -0.06"]}, "initial-state_shifts_in_r²SCAN_of_the_cell's_105_O": {"mean_change_from_the_perfect_film_of_the_12_within_4_Å_eV": -0.01, "greatest_eV": {"here": 0.74, "at_the_same_sites_in_the_perfect_film": 0.9}, "number_over_+0.8_eV": {"here": 0, "at_the_same_sites_in_the_perfect_film": 1}}, "rough_addition_to_the_shifts_beside_the_defect_if_it_were_alone,_with_no_background_or_free_carriers,_as_a_point_charge_in_the_film's_calculated_static_permittivity_eV": -0.17, "mean_seconds_for_one_hole_on_16_vCPUs,_with_the_last_two_starting_from_r²SCAN's_orbitals": {"the start in PBEsol": 270, "r²SCAN": 428, "LAK": 576, "HSE06": 2508}, "run_times": ["r²SCAN ground state, with core levels and field gradients, in VASP, 2 runs (177 to 178 atoms): 420 to 793 s each on 16 vCPUs (AMD EPYC).", "single points with a core hole in r²SCAN, then LAK, then HSE06, in VASP, 2 runs (178 atoms): 2,710 to 4,857 s each on 16 vCPUs (AMD EPYC, Intel Xeon).", "LAK ground state, with core levels and field gradients, in VASP (178 atoms): 637 s on 16 vCPUs (Intel Xeon).", "HSE06 ground state, with core levels and field gradients, in VASP (178 atoms): 2,547 s on 16 vCPUs (Intel Xeon)."]}